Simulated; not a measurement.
{"material": "amorphous GaTaO₄ on GaN", "family": "amorphous insulators on GaN and silicon carbide", "design": {"channel": "GaN", "host": "Ta", "guest": "Ga", "share": 0.5, "nitrogen": 0}, "what": "one cell of amorphous GaTaO₄", "formula": "Ga18Ta18O72", "method": "Quenched from the melt with the learned potential PET-MAD, which also gave the vibrations, and relaxed with its cell in r²SCAN (our DFT code). The gap with vibrations is from one snapshot, so its difference from the gap at rest is noisy. A gap is at Γ. It passes over one filled level for every 20 anions, and up to as many empty ones that are spread over fewer than ten atoms. The optical permittivity is from r²SCAN in VASP.", "check_against_measurements": {"summary": "Barriers for holes were compared with 18 photoemission values from three groups, mostly of simple oxides on GaN. A change of insulator within one group's values was 0.63 eV off, against 1.03 eV for predicting no change, but among the metal oxides alone it was hardly better than predicting no change. Barriers for electrons failed the same check (1.6 eV off, no better than no change), and oxynitrides, the interface's own dipole and the other properties are unchecked.", "properties": {"barrier for holes": {"bar": "missed, with an error in a change of 0.63 eV, where 0.5 was allowed and predicting no change gives 1.03", "least_change_taken_as_resolved": "0.65 eV"}}, "failed": {"barrier for electrons": "an error in a change of 1.63 eV, against a bar of 0.50 and 1.60 for predicting no change"}}, "known_limit": "Against 12 measured cases on GaN and SiC, ten of this method's conduction edges were within about 0.8 eV, as often high as low. MgO's was about 3 eV too low, and that of an oxide of Al and Ti 1.5 eV too high. So a change in the barrier for electrons between insulators was no better than predicting none.", "caveats": ["By our own rule, a cell is partly crystallised if its cations' strongest Bragg peak is over half a perfect crystal's. Glassy ones have 0.15 to 0.4 of it, and some lie between.", "The hybrid's gaps of these glasses can miss those of real films by about 2 eV either way. Silica's is 9.9 eV against a measured 8.9 (Afanas'ev and Stesmans, 2000), and MgO's barriers on GaN are 2.3 eV for holes and 0.1 for electrons, against a measured 1.2 and 2.8 (Supardan and colleagues, 2019)."], "quench_ps": 15.0, "partly_crystallised": false, "density_g_cm3": 5.879, "optical_permittivity_zz": 3.451, "gap_ev": {"r2scan": 3.94, "hse06": 5.053, "dielectric_dependent_pbe0": 6.204, "dielectric_dependent_pbe0_with_vibrations": 5.907}, "cations": {"Ga": {"anions_around": 4.444, "median_bond_angstrom": 1.872}, "Ta": {"anions_around": 5.389, "median_bond_angstrom": 1.95}}, "largest_force_left_ev_angstrom": 0.026, "structure_from_learned_potential": {"lattice_angstrom": [[11.694, 0.0, 0.0], [0.0, 11.694, 0.0], [0.0, 0.0, 11.694]], "sites_fractional": [["O", 0.4274, 0.7323, 0.9662], ["O", 0.7318, 0.1105, 0.4407], ["O", 0.7622, 0.9463, 0.3075], ["O", 0.1744, 0.6331, 0.7678], ["O", 0.7192, 0.8732, 0.588], ["O", 0.1831, 0.1292, 0.5873], ["Ta", 0.3686, 0.4275, 0.5269], ["Ta", 0.7363, 0.4819, 0.9926], ["Ta", 0.2356, 0.9811, 0.7067], ["O", 0.7816, 0.3842, 0.6133], ["Ta", 0.0398, 0.2998, 0.9855], ["O", 0.8632, 0.1661, 0.6483], ["O", 0.3578, 0.7818, 0.3561], ["Ta", 0.7922, 0.2359, 0.5194], ["Ta", 0.5098, 0.1013, 0.7293], ["O", 0.6577, 0.3248, 0.4615], ["Ga", 0.3337, 0.6598, 0.0915], ["O", 0.4557, 0.6188, 0.1855], ["O", 0.2696, 0.9039, 0.571], ["O", 0.2321, 0.6116, 0.2081], ["Ga", 0.4491, 0.5059, 0.9056], ["Ga", 0.1963, 0.0557, 0.4439], ["Ga", 0.7162, 0.8552, 0.1799], ["O", 0.9072, 0.2875, 0.4268], ["O", 0.0603, 0.5609, 0.5224], ["O", 0.0338, 0.2511, 0.1493], ["Ga", 0.0929, 0.5503, 0.1667], ["O", 0.3519, 0.0272, 0.4224], ["O", 0.6355, 0.7397, 0.0993], ["O", 0.0443, 0.4551, 0.2893], ["Ga", 0.1468, 0.2818, 0.5884], ["O", 0.3884, 0.2997, 0.4385], ["O", 0.4572, 0.7446, 0.5735], ["O", 0.0133, 0.7925, 0.9055], ["Ta", 0.0226, 0.8182, 0.4715], ["O", 0.3456, 0.0864, 0.7583], ["Ga", 0.5826, 0.7393, 0.9453], ["O", 0.764, 0.4969, 0.8247], ["O", 0.0864, 0.9739, 0.7537], ["Ga", 0.5243, 0.6411, 0.6691], ["O", 0.0663, 0.9667, 0.4435], ["O", 0.5595, 0.9103, 0.4254], ["O", 0.6333, 0.9926, 0.1455], ["Ta", 0.6832, 0.4808, 0.496], ["Ta", 0.694, 0.8959, 0.7419], ["Ga", 0.0607, 0.6239, 0.6665], ["Ga", 0.7689, 0.636, 0.7424], ["O", 0.7591, 0.115, 0.9688], ["O", 0.8623, 0.3702, 0.0303], ["O", 0.4112, 0.5965, 0.7799], ["Ta", 0.4174, 0.8648, 0.4758], ["O", 0.6473, 0.3311, 0.0043], ["Ga", 0.5294, 0.2586, 0.9244], ["Ta", 0.1385, 0.288, 0.2661], ["O", 0.6811, 0.0714, 0.761], ["O", 0.5086, 0.4872, 0.5839], ["O", 0.2632, 0.3423, 0.1867], ["O", 0.5383, 0.2573, 0.7689], ["O", 0.1206, 0.7301, 0.3873], ["O", 0.9703, 0.1686, 0.9085], ["O", 0.2646, 0.3763, 0.6357], ["O", 0.7613, 0.1972, 0.2053], ["Ta", 0.607, 0.6234, 0.2261], ["Ga", 0.27, 0.387, 0.0308], ["O", 0.6828, 0.6041, 0.6106], ["O", 0.8483, 0.8588, 0.0933], ["O", 0.6796, 0.7478, 0.3063], ["O", 0.836, 0.5054, 0.4351], ["O", 0.5325, 0.9331, 0.721], ["O", 0.5896, 0.5562, 0.9534], ["O", 0.7022, 0.5176, 0.1513], ["Ga", 0.9713, 0.8605, 0.7701], ["Ta", 0.8389, 0.1323, 0.814], ["O", 0.8246, 0.7758, 0.7715], ["O", 0.6027, 0.5433, 0.371], ["O", 0.1905, 0.2674, 0.9594], ["O", 0.5126, 0.103, 0.9324], ["O", 0.8572, 0.9709, 0.7814], ["O", 0.8752, 0.7938, 0.4326], ["O", 0.9203, 0.5677, 0.7086], ["Ta", 0.9888, 0.4422, 0.4456], ["O", 0.6541, 0.8845, 0.9182], ["O", 0.2876, 0.8517, 0.7946], ["Ga", 0.4474, 0.1537, 0.4332], ["O", 0.009, 0.3629, 0.6164], ["Ta", 0.2851, 0.7066, 0.8596], ["O", 0.5084, 0.1278, 0.5746], ["O", 0.011, 0.3894, 0.8476], ["O", 0.1767, 0.1452, 0.3159], ["O", 0.6186, 0.7201, 0.7826], ["O", 0.8261, 0.6234, 0.9883], ["Ta", 0.6784, 0.0897, 0.2847], ["Ga", 0.2576, 0.662, 0.3537], ["Ta", 0.927, 0.7411, 0.0272], ["Ga", 0.7709, 0.2434, 0.0593], ["O", 0.416, 0.3594, 0.9559], ["Ga", 0.629, 0.0199, 0.9905], ["O", 0.2181, 0.7322, 0.0001], ["O", 0.5348, 0.1489, 0.3066], ["O", 0.304, 0.544, 0.4438], ["O", 0.1294, 0.333, 0.4346], ["O", 0.8022, 0.2906, 0.8175], ["O", 0.0035, 0.6735, 0.1461], ["Ga", 0.7188, 0.852, 0.4313], ["O", 0.0292, 0.7802, 0.6338], ["Ta", 0.893, 0.4045, 0.7406], ["O", 0.3144, 0.5379, 0.9852], ["O", 0.1074, 0.4496, 0.0505]]}, "structure_after_r2scan": {"lattice_angstrom": [[11.62, -0.016, 0.047], [-0.016, 11.816, 0.032], [0.047, 0.032, 11.653]], "sites_fractional": [["O", 0.4265, 0.7327, 0.9677], ["O", 0.7323, 0.1127, 0.4383], ["O", 0.7657, 0.9467, 0.3065], ["O", 0.1738, 0.6329, 0.7681], ["O", 0.7216, 0.873, 0.588], ["O", 0.184, 0.1287, 0.5872], ["Ta", 0.3687, 0.4248, 0.5256], ["Ta", 0.7352, 0.4823, 0.9945], ["Ta", 0.2359, 0.9795, 0.7072], ["O", 0.7777, 0.3813, 0.6146], ["Ta", 0.0378, 0.3014, 0.9857], ["O", 0.8625, 0.1666, 0.647], ["O", 0.3621, 0.7812, 0.3569], ["Ta", 0.7902, 0.2372, 0.518], ["Ta", 0.5094, 0.1015, 0.7279], ["O", 0.6567, 0.3265, 0.4587], ["Ga", 0.3342, 0.6598, 0.0924], ["O", 0.4562, 0.6202, 0.1874], ["O", 0.2716, 0.9015, 0.5725], ["O", 0.2324, 0.6107, 0.2099], ["Ga", 0.4494, 0.5061, 0.9047], ["Ga", 0.1956, 0.0571, 0.4432], ["Ga", 0.7178, 0.8553, 0.1795], ["O", 0.9063, 0.2889, 0.4252], ["O", 0.0619, 0.5607, 0.5222], ["O", 0.0337, 0.2518, 0.1493], ["Ga", 0.0929, 0.5497, 0.1679], ["O", 0.3519, 0.0265, 0.4224], ["O", 0.637, 0.7398, 0.0984], ["O", 0.0464, 0.4526, 0.2898], ["Ga", 0.1463, 0.2801, 0.5886], ["O", 0.3882, 0.2987, 0.4366], ["O", 0.4591, 0.7446, 0.5731], ["O", 0.0163, 0.7889, 0.9038], ["Ta", 0.0252, 0.8185, 0.4721], ["O", 0.3451, 0.0843, 0.759], ["Ga", 0.5823, 0.7412, 0.9461], ["O", 0.7631, 0.4967, 0.8253], ["O", 0.0859, 0.9738, 0.7547], ["Ga", 0.5253, 0.6416, 0.6689], ["O", 0.0668, 0.9668, 0.4472], ["O", 0.5624, 0.9128, 0.4256], ["O", 0.6323, 0.9896, 0.1454], ["Ta", 0.6814, 0.4799, 0.4978], ["Ta", 0.6949, 0.8969, 0.742], ["Ga", 0.0605, 0.6244, 0.6662], ["Ga", 0.7693, 0.6373, 0.7443], ["O", 0.7563, 0.1155, 0.9674], ["O", 0.8607, 0.3699, 0.0314], ["O", 0.4119, 0.5984, 0.7803], ["Ta", 0.4191, 0.8649, 0.4763], ["O", 0.6455, 0.3319, 0.0035], ["Ga", 0.5281, 0.259, 0.9225], ["Ta", 0.1381, 0.2888, 0.2661], ["O", 0.6809, 0.0708, 0.761], ["O", 0.5087, 0.4837, 0.5844], ["O", 0.2638, 0.3426, 0.1859], ["O", 0.5387, 0.2556, 0.7664], ["O", 0.126, 0.7319, 0.3904], ["O", 0.9688, 0.1716, 0.909], ["O", 0.2642, 0.3745, 0.6359], ["O", 0.7594, 0.195, 0.2025], ["Ta", 0.6078, 0.6255, 0.2272], ["Ga", 0.2691, 0.3882, 0.0297], ["O", 0.6819, 0.6025, 0.6138], ["O", 0.8491, 0.8552, 0.0899], ["O", 0.6808, 0.7494, 0.3064], ["O", 0.8365, 0.5053, 0.438], ["O", 0.5322, 0.9353, 0.7178], ["O", 0.5892, 0.556, 0.9546], ["O", 0.7022, 0.5187, 0.1531], ["Ga", 0.9712, 0.8602, 0.7715], ["Ta", 0.8382, 0.1326, 0.8122], ["O", 0.8243, 0.7768, 0.7743], ["O", 0.6043, 0.5468, 0.3735], ["O", 0.1894, 0.2708, 0.9573], ["O", 0.5104, 0.1048, 0.9329], ["O", 0.858, 0.9719, 0.7797], ["O", 0.8774, 0.7929, 0.4327], ["O", 0.9182, 0.568, 0.7063], ["Ta", 0.9896, 0.4425, 0.4475], ["O", 0.6502, 0.8868, 0.9173], ["O", 0.2851, 0.8508, 0.7966], ["Ga", 0.4462, 0.1535, 0.4313], ["O", 0.0076, 0.3636, 0.6161], ["Ta", 0.2837, 0.7059, 0.8605], ["O", 0.5088, 0.1298, 0.5727], ["O", 0.0083, 0.3912, 0.8473], ["O", 0.1767, 0.1471, 0.316], ["O", 0.6186, 0.7218, 0.7833], ["O", 0.8289, 0.6206, 0.988], ["Ta", 0.6783, 0.0874, 0.2834], ["Ga", 0.2616, 0.6613, 0.3548], ["Ta", 0.9295, 0.738, 0.0273], ["Ga", 0.7686, 0.2433, 0.0566], ["O", 0.4143, 0.36, 0.9508], ["Ga", 0.6258, 0.0205, 0.9907], ["O", 0.2158, 0.7292, 0.0014], ["O", 0.5338, 0.1467, 0.3039], ["O", 0.3066, 0.5424, 0.4432], ["O", 0.1302, 0.3325, 0.4358], ["O", 0.8012, 0.2894, 0.8171], ["O", 0.0032, 0.6717, 0.1489], ["Ga", 0.7219, 0.8524, 0.4306], ["O", 0.0295, 0.7798, 0.6348], ["Ta", 0.8902, 0.4057, 0.7411], ["O", 0.3158, 0.5381, 0.9874], ["O", 0.1058, 0.4509, 0.05]]}, "run_times": ["r²SCAN and HSE06 on the channel's crystal in our DFT code (4 atoms): 11 s on 16 vCPUs (Intel Xeon).", "melt, quench and vibrations of the glass with PET-MAD, 6 runs (108 atoms): 844 to 2,031 s each on 4 vCPUs (AMD EPYC, Intel Xeon).", "r²SCAN relaxation of the glass in our DFT code, 6 runs (108 atoms): 240 to 804 s each on 16 vCPUs (Intel Xeon).", "levels of the glass in our DFT code, once with HSE06 and twice with dielectric-dependent PBE0, 6 runs (108 atoms): 446 to 953 s each on 16 vCPUs (Intel Xeon).", "melt and quench of the insulator on the channel with PET-MAD, 10 runs (291 atoms): 740 to 1,385 s each on 16 vCPUs (AMD EPYC, Intel Xeon).", "r²SCAN relaxation of the stack in our DFT code, 10 runs (381 atoms): 376 to 1,028 s each on 16 vCPUs (AMD EPYC, Intel Xeon)."]}